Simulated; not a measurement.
{"material": "amorphous SiO₂/largely crystalline HfO₂ with an oxide layer of 50% Dy and 50% La, at 3.6×10¹⁴ cations/cm²", "family": "thinner and thicker dipole layers between amorphous silica and largely crystalline hafnia", "design": {"dopant": "La", "codopant": "Dy", "share": 50, "cations": 4}, "added_cations_1e14_per_cm2": {"Dy": 1.81, "La": 1.81}, "method": "Learned potentials made this structure. NEP89 quenched the two films, and PET-MAD relaxed them, and then, with every mass set to 25 u, melted the middle of the stack at 5000 K, held it at 3200 K for 4.5 ps, cooled it to 1400 K in 9 ps and then to 100 K, and relaxed it. r²SCAN in our DFT code at 500 eV (PAW, Γ point, dipole correction) then relaxed it for up to 12 steps, towards 0.12 eV/Å. Atoms tagged 0 stayed where the potentials put them, and those tagged 2 moved as one body. The undoped stacks' and crystalline oxides' values were calculated beforehand in our DFT code, with the same PAW files. A threshold shift is the vacuum step of a blank, which is the same stack with a layer of HfO₂, less this stack's. The learned potential is poor for open 4f shells, so it melted Y in place of Dy, and only the DFT relaxation tells the two apart. There Dy is trivalent, with its 4f electrons held in the core, so their levels are left out of the gap. The blank's layer has as many cations as this one. What HSE06 adds to the blank is taken from a blank with eight. No cell was tested for whether bonds still join the silica to the hafnia.", "check_against_measurements": "At this dose the method failed its check. With La, Al and Y, mean shifts from the blank were 0.165 V off, where predicting no shift gives 0.166, though the three came out in the measured order. From the stack with no layer, which wasn't the check's zero, they were 0.05 V off. The measured values were interpolated or scaled from other doses, and the other elements and quantities are unchecked at this one. Measured with Dy alone, in other stacks: about −0.25 V from a 1 nm cap, of which an unknown share reached the interface (Van Elshocht et al., Journal of Vacuum Science and Technology B 27, 209, 2009). Measured with La alone, in other stacks: −55 mV for each 10¹⁴/cm² (Suarez-Segovia et al., IEEE Electron Device Letters), and −0.35 V from a cap of unknown dose (Sato et al., VLSI Symposium 2008).", "limits": "There is no silicon channel, gate metal or fixed charge, and the layer was put at the interface by hand. The potentials have no explicit long-range electrostatics. PET-MAD's energies favour large dipoles more than r²SCAN's do, so it probably exaggerates differences between layers. The slab's free faces can set its gap. The melt's height is fixed by an assumed volume for each oxide, which the added thickness mostly repeats.", "note": "This is one small glass. Its step scatters from glass to glass by 0.6 to 1.2 V, depending on the layer, so only the mean of many is a prediction. A state's shares are as our DFT code divides it among the atoms, and another division would give other shares.", "caution": "Some of these results are doubtful; see the notes after them.", "zero_of_the_shifts": "The blank only adds HfO₂ to HfO₂, which should shift nothing, yet its vacuum step lies 0.21 ± 0.05 V from that of the stack with no layer, for an unknown cause. So the zero of these shifts is unsure by about that much, and those from the blank were mostly more negative than the measured ones.", "threshold_shift_of_all_cells_V": {"mean": -0.312, "standard_error": 0.072, "cells": 128, "mean_from_the_stack_with_no_layer": -0.099}, "r2SCAN": {"vacuum_step_hafnia_less_silica_eV": -2.643, "slab_gap_eV": 3.641, "highest_filled_state_shares": {"Si": 0.03, "O": 0.95, "Hf": 0.01, "La": 0.0, "Dy": 0.01}, "lowest_empty_state_shares": {"Si": 0.0, "O": 0.39, "Hf": 0.61, "La": 0.0, "Dy": 0.0}, "threshold_shift_V": 0.899, "largest_force_left_eV_per_angstrom": 0.114, "dopants": {"Dy": {"effective_coordination_number": 5.16, "oxygen_bond_angstrom": 2.209, "share_of_its_oxygens_on_Si": 0.67, "share_of_its_oxygens_on_Hf": 0.33}, "La": {"effective_coordination_number": 4.03, "oxygen_bond_angstrom": 2.356, "share_of_its_oxygens_on_Si": 0.9, "share_of_its_oxygens_on_Hf": 0.3}}, "Si_O_Si_bridges": 42, "oxygens_on_one_Si": 12, "O_O_bonds": 0}, "structure_from_the_learned_potentials": {"cell_angstrom": [10.5, 10.5, 28.0], "elements": "Si O O O O O O Si O Si O O Si O Si Si O O O O O O O Si O Si Si Si O Si O O Si O Si O O O Si Si O O O O O O Si Si O O O O O O Si Si O O O O O Si Si O O O O Si O Si O Si O Hf Hf O Hf Hf Hf O O Hf Hf O O Hf Hf O Hf O O O O O O O Hf O Hf Hf O O O Hf O O O O O O Hf O O Hf O O O Hf O O O Hf O O O Hf O Hf O O O O O O O Hf Hf O Hf Hf O O O O La O O Dy Dy La O O O O", "tags": "0001010101010001011001101010100111000001011010011110001100101100101111101222212122212212112121222111122122112211111112222221122111212121122121111111111111", "positions_angstrom": [[4.192, 7.309, 6.27], [10.113, 2.678, 6.946], [5.676, 0.878, 5.148], [3.763, 3.298, 10.107], [7.445, 2.252, 6.653], [6.185, 4.825, 13.906], [2.158, 2.069, 6.424], [5.005, 8.874, 11.79], [2.629, 6.923, 6.042], [0.462, 2.948, 11.975], [1.363, 6.406, 8.37], [2.318, 5.418, 10.662], [7.486, 5.762, 8.604], [6.693, 7.176, 8.491], [5.198, 10.013, 5.967], [8.4, 0.328, 9.823], [8.448, 8.192, 6.403], [7.816, 5.195, 10.08], [8.636, 6.205, 12.414], [10.499, 6.681, 6.002], [5.989, 3.708, 5.28], [4.162, 4.641, 12.329], [1.71, 7.945, 10.376], [3.377, 1.341, 7.22], [9.679, 9.698, 13.334], [1.363, 6.176, 6.742], [10.438, 0.02, 12.162], [5.959, 2.256, 6.03], [3.537, 8.346, 12.28], [1.162, 3.162, 7.106], [6.44, 9.789, 6.988], [9.663, 3.783, 11.438], [1.272, 6.444, 9.955], [9.696, 10.488, 10.736], [8.837, 1.728, 7.25], [5.156, 6.067, 5.91], [8.263, 9.516, 8.806], [6.666, 4.734, 7.65], [5.213, 7.354, 9.108], [9.654, 4.176, 15.453], [4.788, 8.552, 5.364], [7.203, 0.694, 13.514], [4.766, 5.909, 9.884], [4.737, 2.256, 7.13], [7.196, 0.758, 10.823], [1.644, 3.34, 8.661], [6.424, 5.077, 6.056], [6.317, 1.002, 12.204], [10.374, 1.578, 12.768], [4.349, 3.175, 14.717], [1.341, 3.873, 12.924], [8.926, 6.031, 7.92], [8.643, 1.626, 8.858], [3.774, 10.405, 6.636], [5.173, 3.734, 13.352], [9.068, 5.32, 11.158], [4.245, 7.67, 7.867], [7.83, 5.786, 5.555], [5.151, 8.54, 10.188], [1.404, 4.589, 6.419], [1.222, 7.267, 12.85], [1.966, 8.371, 11.919], [8.938, 6.659, 6.41], [8.978, 0.225, 6.638], [1.42, 9.898, 12.068], [2.813, 1.052, 8.717], [10.288, 6.09, 10.41], [2.465, 2.394, 9.666], [1.434, 2.162, 10.894], [3.825, 4.829, 10.714], [6.094, 8.113, 12.661], [8.029, 9.513, 7.196], [6.098, 9.221, 17.286], [9.592, 1.478, 22.426], [4.344, 9.312, 21.325], [0.845, 7.873, 22.849], [6.093, 1.477, 22.426], [1.041, 3.0, 17.435], [9.592, 6.728, 22.425], [2.656, 9.641, 17.079], [2.594, 8.195, 21.032], [7.842, 9.315, 21.328], [2.593, 6.725, 22.422], [2.255, 7.188, 17.821], [0.84, 5.432, 22.791], [0.843, 4.061, 21.323], [9.404, 5.648, 18.744], [7.838, 5.434, 22.798], [2.663, 0.46, 18.665], [0.815, 9.626, 19.112], [7.844, 2.627, 22.852], [2.552, 1.79, 16.956], [6.093, 2.947, 21.036], [4.301, 9.572, 19.176], [7.844, 7.876, 22.852], [4.342, 7.873, 22.851], [7.841, 4.064, 21.326], [4.33, 4.265, 19.273], [8.021, 8.358, 17.354], [6.07, 0.33, 18.625], [7.749, 1.532, 18.887], [2.593, 2.945, 21.031], [4.341, 2.624, 22.85], [4.181, 8.259, 17.314], [7.838, 0.185, 22.8], [9.581, 0.226, 20.841], [4.438, 1.553, 18.541], [0.739, 7.765, 15.417], [0.845, 2.623, 22.85], [2.588, 0.221, 20.84], [2.786, 5.51, 18.712], [4.51, 7.321, 15.661], [7.538, 6.652, 18.352], [4.404, 2.798, 16.695], [0.545, 3.321, 15.508], [10.031, 5.455, 14.619], [6.267, 1.616, 16.784], [0.843, 9.311, 21.324], [9.592, 8.199, 21.037], [6.088, 0.224, 20.84], [0.84, 0.182, 22.793], [4.343, 4.062, 21.323], [2.589, 5.47, 20.839], [9.384, 4.568, 17.07], [0.943, 1.651, 18.977], [6.093, 6.725, 22.425], [6.087, 5.474, 20.839], [6.016, 5.365, 18.763], [9.621, 1.951, 17.271], [4.58, 6.722, 18.581], [4.343, 0.182, 22.796], [9.887, 7.378, 18.005], [6.094, 8.198, 21.037], [8.36, 3.202, 15.294], [9.58, 5.474, 20.84], [7.732, 2.924, 17.384], [9.634, 0.486, 18.739], [9.592, 2.949, 21.037], [2.593, 1.476, 22.423], [0.875, 8.517, 17.142], [4.342, 5.431, 22.795], [7.947, 9.53, 19.151], [7.841, 4.231, 19.162], [0.829, 4.588, 19.001], [8.886, 0.87, 14.81], [2.786, 4.309, 17.095], [7.962, 7.772, 15.443], [9.65, 7.508, 13.836], [6.206, 6.888, 14.337], [1.969, 5.47, 14.214], [5.735, 2.521, 12.416], [5.985, 4.151, 17.166], [9.538, 9.799, 16.981], [5.059, 10.487, 12.008]]}, "structure_after_r2SCAN": {"cell_angstrom": [10.5, 10.5, 28.0], "elements": "Si O O O O O O Si O Si O O Si O Si Si O O O O O O O Si O Si Si Si O Si O O Si O Si O O O Si Si O O O O O O Si Si O O O O O O Si Si O O O O O Si Si O O O O Si O Si O Si O Hf Hf O Hf Hf Hf O O Hf Hf O O Hf Hf O Hf O O O O O O O Hf O Hf Hf O O O Hf O O O O O O Hf O O Hf O O O Hf O O O Hf O O O Hf O Hf O O O O O O O Hf Hf O Hf Hf O O O O La O O Dy Dy La O O O O", "tags": "0001010101010001011001101010100111000001011010011110001100101100101111101222212122212212112121222111122122112211111112222221122111212121122121111111111111", "positions_angstrom": [[4.192, 7.309, 6.27], [10.113, 2.678, 6.946], [5.676, 0.878, 5.148], [3.753, 3.306, 10.092], [7.445, 2.252, 6.653], [6.474, 4.713, 13.642], [2.158, 2.069, 6.424], [5.075, 8.924, 11.707], [2.629, 6.923, 6.042], [0.501, 2.934, 11.934], [1.363, 6.406, 8.37], [2.352, 5.46, 10.668], [7.486, 5.762, 8.604], [6.693, 7.176, 8.491], [5.198, 10.013, 5.967], [8.476, 0.306, 9.79], [8.448, 8.192, 6.403], [7.847, 5.227, 10.095], [8.621, 6.262, 12.424], [10.499, 6.681, 6.002], [5.989, 3.708, 5.28], [4.26, 4.656, 12.284], [1.816, 8.007, 10.276], [3.377, 1.341, 7.22], [9.735, 9.655, 13.174], [1.363, 6.176, 6.742], [10.534, 0.034, 12.065], [5.959, 2.256, 6.03], [3.648, 8.352, 12.244], [1.162, 3.162, 7.106], [6.44, 9.789, 6.988], [9.724, 3.847, 11.46], [1.309, 6.496, 9.95], [9.832, 10.49, 10.624], [8.837, 1.728, 7.25], [5.156, 6.067, 5.91], [8.263, 9.516, 8.806], [6.666, 4.734, 7.65], [5.213, 7.354, 9.108], [10.065, 4.133, 15.251], [4.788, 8.552, 5.364], [7.047, 0.708, 13.457], [4.798, 5.911, 9.878], [4.737, 2.256, 7.13], [7.29, 0.657, 10.814], [1.644, 3.34, 8.661], [6.424, 5.077, 6.056], [6.308, 0.999, 12.063], [10.388, 1.564, 12.709], [4.692, 3.061, 14.535], [1.498, 3.772, 12.83], [8.926, 6.031, 7.92], [8.643, 1.626, 8.858], [3.774, 10.405, 6.636], [5.373, 3.696, 13.155], [9.098, 5.364, 11.164], [4.245, 7.67, 7.867], [7.83, 5.786, 5.555], [5.152, 8.583, 10.12], [1.404, 4.589, 6.419], [1.389, 7.253, 12.674], [2.104, 8.418, 11.815], [8.938, 6.659, 6.41], [8.978, 0.225, 6.638], [1.532, 9.927, 12.036], [2.813, 1.052, 8.717], [10.324, 6.19, 10.472], [2.467, 2.387, 9.646], [1.41, 2.112, 10.834], [3.845, 4.835, 10.674], [6.241, 8.23, 12.517], [8.029, 9.513, 7.196], [6.632, 9.127, 17.066], [10.132, 1.365, 22.187], [4.885, 9.199, 21.086], [1.386, 7.76, 22.611], [6.634, 1.364, 22.188], [1.636, 2.871, 17.24], [10.132, 6.615, 22.186], [3.185, 9.509, 16.818], [3.134, 8.082, 20.794], [8.382, 9.202, 21.09], [3.134, 6.612, 22.183], [2.787, 7.053, 17.523], [1.38, 5.319, 22.553], [1.384, 3.948, 21.085], [9.915, 5.547, 18.511], [8.378, 5.321, 22.56], [3.216, 0.309, 18.417], [1.368, 9.493, 18.878], [8.385, 2.514, 22.613], [3.093, 1.635, 16.713], [6.634, 2.834, 20.798], [4.835, 9.455, 18.948], [8.385, 7.763, 22.614], [4.883, 7.76, 22.612], [8.382, 3.951, 21.088], [4.877, 4.166, 19.061], [8.546, 8.241, 17.177], [6.617, 0.212, 18.395], [8.303, 1.416, 18.671], [3.134, 2.832, 20.793], [4.882, 2.511, 22.612], [4.728, 8.135, 17.012], [8.379, 0.072, 22.562], [10.122, 0.112, 20.602], [4.983, 1.433, 18.301], [1.156, 7.582, 15.23], [1.386, 2.51, 22.611], [3.129, 0.108, 20.601], [3.334, 5.415, 18.47], [5.072, 7.202, 15.398], [8.062, 6.564, 18.203], [4.924, 2.673, 16.477], [1.083, 3.566, 15.457], [10.279, 5.387, 14.332], [6.858, 1.465, 16.547], [1.384, 9.198, 21.085], [10.132, 8.086, 20.798], [6.629, 0.111, 20.602], [1.38, 0.069, 22.555], [4.884, 3.949, 21.085], [3.13, 5.357, 20.6], [9.631, 4.583, 16.803], [1.521, 1.515, 18.788], [6.634, 6.612, 22.187], [6.628, 5.36, 20.6], [6.546, 5.249, 18.526], [10.208, 1.934, 17.119], [5.114, 6.597, 18.291], [4.884, 0.069, 22.558], [10.422, 7.272, 17.806], [6.635, 8.085, 20.798], [8.89, 3.019, 15.09], [10.121, 5.361, 20.601], [8.278, 2.837, 17.2], [10.191, 0.401, 18.507], [10.133, 2.836, 20.798], [3.134, 1.362, 22.185], [1.399, 8.402, 16.913], [4.883, 5.318, 22.556], [8.464, 9.425, 18.939], [8.364, 4.113, 18.958], [1.345, 4.482, 18.719], [8.771, 0.664, 14.669], [3.402, 4.148, 16.935], [8.347, 7.742, 15.266], [9.975, 7.482, 13.711], [6.725, 6.786, 13.937], [2.266, 5.436, 13.996], [5.818, 2.548, 12.103], [6.513, 4.01, 16.956], [10.046, 9.7, 16.787], [5.018, 10.54, 11.868]]}, "notes_on_the_results": {"known_limit": "Where our DFT code holds a lanthanide's 4f shell in the core, it uses pslibrary's PAW files with an added f projector. That projector was set by agreement with VASP, so a repeat in VASP isn't wholly independent. "}, "run_times": ["melt and quench of 2 cells with the learned potential PET-MAD, 64 runs (154 atoms): 1,974 to 5,751 s each on 4 vCPUs (AMD EPYC, Intel Xeon).", "r²SCAN relaxation in our DFT code, 128 runs (154 atoms): 101 to 719 s each on 16 vCPUs (AMD EPYC, Intel Xeon).", "HSE06 single point in our DFT code, 4 runs (154 atoms): 476 to 935 s each on 16 vCPUs (AMD EPYC, Intel Xeon)."]}